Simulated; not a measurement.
{"formula": "Fe2Co3Al", "space_group": "Cmmm", "property": "magnetic ground state among collinear orders", "method": {"name": "r²SCAN", "program": "dft", "known_error": "On metals of V to Ni other than oxides and halides in our tests, it told rightly whether a magnet has a net moment or is an antiferromagnet in 82 of 96, made strong magnets' net moments 14% too large on average, and gave moments to 13 of 22 that have no magnetic order. Its competing phases and elements may have used one too. Put on one zero, their energies agreed within 0.13 meV per atom in nine of ten, but about one magnetic run in fifty ended in another state."}, "notes": ["The moments are spins alone, and a site's is that within a sphere whose radius is about 0.4 of its atom's shortest bond.", "A label such as Co1 counts that element's sites, in the structure's order.", "The polarisation is averaged over about 0.1 eV.", "Moments that are too large can reverse the polarisation's sign, as they do in iron.", "r²SCAN puts the magnetic metals Cr, Fe and Co too low in energy beside many of their compounds, so one that has been made can seem unstable, most of all where that element is among its competing phases.", "In our tests r²SCAN made most magnetic metals' net moments too large, a few by over half. A weak moment can be several times too large, and even a large one may not be real."], "caution": "Some of these results are doubtful; see the notes after them.", "values": {"magnetic_order": "ferromagnetic", "kind_of_order_is_decided_in_this_method": true, "net_moment_μB_per_formula_unit": 10.0, "magnetisation_T": 1.7, "site_moments_μB": {"Fe": 3.02, "Co1": 1.4, "Co2": 1.67, "Al": -0.09}, "spin_polarisation_at_fermi_level_percent": 97, "list_of_orders": [{"order": "parallel spins", "energy_meV_per_magnetic_atom": 0}, {"order": "spins opposed in none of the Co2–Fe pairs at 2.43 Å, half at 2.46 Å and all of the Co2–Co2 pairs at 4.11 Å", "energy_meV_per_magnetic_atom": 189}, {"order": "spins opposed in none of the Co2–Fe pairs at 2.43 Å, half at 2.46 Å and none of the Co2–Co2 pairs at 4.11 Å", "energy_meV_per_magnetic_atom": 192}, {"order": "spins opposed in all of the Co2–Fe pairs at 2.43 Å, none at 2.46 Å and none of the Co2–Co2 pairs at 4.11 Å", "energy_meV_per_magnetic_atom": 217}]}, "structure": {"cell": {"a": 4.004, "b": 12.03, "c": 2.846}, "sites": [["Fe", "4i", 0, 0.3352, 0], ["Co", "2c", 0.5, 0, 0.5], ["Co", "4j", 0, 0.1711, 0.5], ["Al", "2a", 0, 0, 0]], "relaxed_in": "r²SCAN", "starting_structure": "a calculated one from the Alexandria database"}, "ground_state": {"method": "r²SCAN", "program": "dft", "energy_above_hull_meV_per_atom": 16}, "notes_on_the_results": {"notes": ["By their coarse meshes of k-points, the list's energies can be several meV off.", "This is the lowest state found from 28 collinear starts. The list's distances and energies, per Fe or Co atom, are from rougher runs with fewer k-points, on the structure relaxed from parallel spins. With the two compared states relaxed and with the full k-points, the best other state lies 178 meV per Fe or Co atom higher. The list leaves out further states, from +290 up.", "The minority spin has a gap of 0.25 eV, with the Fermi level within 0.05 eV of its upper edge."]}}